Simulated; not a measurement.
{"formula": "BaPtAs", "space_group": "I4_1md", "property": "plasma frequency and Fermi velocity", "method": {"name": "r²SCAN+rVV10", "program": "The DFT code and BoltzTraP2 26.3.1", "known_error": "In our tests on 28 metals, its plasma frequencies missed the measured ones by 13% in the median and were mostly too high, most of all in the magnets Fe and FeSn, at 1.7 and 2.6 times the measured."}, "notes": ["BoltzTraP2 interpolated the bands from 335 irreducible k-points. The sums over the Fermi surface are at 300 K, without spin–orbit coupling. The plasma frequency is Drude's, unscreened. All electrons are taken to have one mean free path λ, which isn't calculated. Correlations that make electrons heavier are left out."], "structure": {"cell": {"a": 4.469, "c": 15.066}, "sites": [["Ba", "4a", 0, 0, 0], ["Pt", "4a", 0, 0, 0.4145], ["As", "4a", 0, 0, 0.5814]], "relaxed_in": "r²SCAN+rVV10", "starting_structure": "a calculated one from the Alexandria database"}, "values": {"plasma_frequency_eV": 3.1, "rms_fermi_velocity_1e5_m_per_s": 4.3, "resistivity_times_mean_free_path_1e-16_ohm_m2": 23.2, "lowest_plasma_frequency_eV": 2.49, "highest_plasma_frequency_eV": 3.36, "resistivity_times_mean_free_path_along_best_axis_1e-16_ohm_m2": 19.5, "resistivity_times_mean_free_path_along_worst_axis_1e-16_ohm_m2": 37.3}, "ground_state": {"method": "r²SCAN+rVV10", "program": "dft", "energy_above_hull_meV_per_atom": 37, "magnetic_order": "none"}, "notes_on_the_results": {"notes": ["The plasma frequency is 3.36 eV in the ab plane and 2.49 along c, with a root mean square of 3.10. On their own k-mesh, these sums have 0.50 states per eV and atom at the Fermi level.", "The resistivity times λ is 19.5 × 10⁻¹⁶ Ω m² in the ab plane and 37.3 along c, with a harmonic mean of 23.2.", "The remaining notes are on the crystal's structure and ground state.", "The crystal lies 37 meV per atom above another structure of this formula, one from the Materials Project in space group P2_13."]}, "run_times": {"this_property": ["r²SCAN+rVV10 single point with band energies (6 atoms, 400 k-points, bands at 60 k-points): 34 s on 4 vCPUs (Intel Xeon).", "r²SCAN+rVV10 single point with band energies, 4 runs (6 atoms, 400 k-points): from 17 s (bands at 320 k-points) to 26 s (bands at 335 k-points) on 16 vCPUs (Intel Xeon), summing to 86 s.", "BoltzTraP2, band interpolation and Boltzmann transport, 3 runs (6 atoms, 3 bands): from 2 s (60 irreducible k-points) to 3 s (335 irreducible k-points) on 4 vCPUs (AMD EPYC), summing to 7 s.", "Together these used 26 vCPU-minutes."]}}